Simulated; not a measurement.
{"formula": "MnPtPaO6", "space_group": "C2/c", "property": "lattice thermal conductivity", "of": {"temperature_K": 600}, "method": {"name": "the phonons' Boltzmann equation with three-phonon, four-phonon and isotope scattering but none by spins, and wave-like tunnelling between branches, on forces from r²SCAN", "program": "The DFT code, phono3py 4.13 and FourPhonon 1.3, with our own scripts for the force constants", "known_error": "In our test of r²SCAN near 300 K on 44 crystals that are bonded in three dimensions, it lay typically 13% above single crystals' measured values and 50% above polycrystals', and one in ten was off by a factor of 2. None of those was a metal or a magnet, or held hydrogen."}, "notes": ["The crystal is taken as perfectly ordered, and any mixing of its elements on one kind of site, as in a solid solution, would usually lower the conductivity, and greatly if their masses differ widely.", "The conductivity is a mean over directions, for the perfect lattice as it is at 0 K, whether or not that survives to this temperature.", "The force constants were fitted to the forces in 40 randomly displaced supercells, with Born charges found by perturbation theory with PBEsol+U, on the crystal as relaxed in that, with a U of 3.9 eV on Mn.", "The forces are those of the antiferromagnetic state that was calculated, at 0 K. Heat that the spins carry is left out, and so is their scattering of phonons. That scattering would lower the lattice's part, above all where the spins are disordered. In our test at 300 K, MnF₂, MnO and MnTe, and NiO and Fe₂O₃ with a U, came out at 0.7 to 1.4 times their measured conductivities, but Cr₂O₃ at 3.4 times.", "The strongest bonds set the cubic forces' share, which says little of a loosely held atom.", "The carriers' medians are weighted by the heat that each mode carries, and that of the free path needn't be the product of the other two. These medians follow whichever modes still carry the heat, so more scattering can raise them.", "Branches are counted from the lowest at each wavevector.", "The phonons' mesh has 350 wavevectors, and a listed mode's share of the heat is that of all its equivalent wavevectors together. The modes nearest Γ also stand for the longer waves that the mesh misses, so their shares, and those of the lowest frequencies, depend on the mesh.", "Tunnelling between branches is in the conductivity, and is left out of the shares of the heat and of the medians.", "The heat capacity and the diffusivity too are the vibrations' alone.", "Pa is taken as one isotope, and the defects that radioactive decay leaves in a real crystal, which lower its conductivity, are left out.", "Wavevectors q are in the reciprocal axes of the conventional cell. After ≡ comes the shortest equivalent one.", "The vibrations are calculated without spin–orbit coupling, which can shift them with such heavy atoms.", "The remaining notes are on the crystal's structure and ground state.", "Few compounds of Pa have been made, so a missing competing phase is likelier than usual.", "r²SCAN can choose the wrong magnetic order, or give one to a crystal that really has none."], "caution": "The crystal's structure or ground state is in some doubt; see the notes after the results.", "structure": {"cell": {"a": 5.126, "b": 9.395, "c": 8.942, "beta": 90.94}, "sites": [["Mn", "4a", 0, 0, 0], ["Pt", "4e", 0, 0.3491, 0.25], ["Pa", "4e", 0, 0.6764, 0.25], ["O", "8f", 0.1525, 0.1876, 0.3728], ["O", "8f", 0.1758, 0.1462, 0.8789], ["O", "8f", 0.1839, 0.499, 0.3775]], "relaxed_in": "r²SCAN", "starting_structure": "a calculated one from the Alexandria database"}, "values": {"conductivity_W_per_m_K": 2.7, "conductivity_by_axis_W_per_m_K": {"a": 3.4, "b": 2.3, "c": 2.5}, "isotopically_pure_conductivity_W_per_m_K": 2.7, "conductivity_in_100_nm_grains_W_per_m_K": 2.3, "conductivity_by_axis_within_one_100_nm_grain_W_per_m_K": {"a": 2.8, "b": 2.0, "c": 2.2}, "frequency_below_which_heat_is_carried_in_100_nm_grains_cm-1": {"50%": 68, "90%": 303}, "percent_of_heat_by_the_lowest_three_branches_in_100_nm_grains": 52, "lattice_thermal_diffusivity_mm2_per_s": 0.85, "isochoric_heat_capacity_MJ_per_m3_K": 3.23, "heat_carriers": {"median_free_path_nm": 11, "median_speed_km_per_s": 2.1, "median_lifetime_ps": 5.0, "percent_of_heat_capacity_that_carries_half_the_heat": 1.1}, "frequency_below_which_heat_is_carried_cm-1": {"50%": 62, "90%": 275}, "percent_of_heat_by_frequency_cm-1": {"0 to 50": 39, "50 to 100": 30, "100 to 150": 10, "150 to 200": 4, "200 to 250": 4, "250 to 300": 5, "300 to 350": 2, "350 to 400": 1, "400 to 450": 1, "over 450": 4}, "percent_of_heat_by_branch": {"1": 20, "2": 21, "3": 18, "4": 4, "5": 3, "6": 3, "7 to 54": 30}, "modes_that_carry_the_most_heat": [{"branch": 3, "at": "q = (1/7, 0, 0)", "equivalent_wavevectors": 2, "frequency_cm-1": 51, "speed_km_per_s": 5.3, "lifetime_ps": 13, "percent_of_heat": 3.9}, {"branch": 1, "at": "q = (0, 1/5, 1/5)", "equivalent_wavevectors": 4, "frequency_cm-1": 22, "speed_km_per_s": 2.1, "lifetime_ps": 43, "percent_of_heat": 2.8}, {"branch": 1, "at": "q = (1/7, 0, 0)", "equivalent_wavevectors": 2, "frequency_cm-1": 27, "speed_km_per_s": 3.0, "lifetime_ps": 27, "percent_of_heat": 2.7}, {"branch": 2, "at": "q = (0, 1/5, 0)", "equivalent_wavevectors": 2, "frequency_cm-1": 23, "speed_km_per_s": 3.2, "lifetime_ps": 28, "percent_of_heat": 2.2}, {"branch": 2, "at": "q = (0, 0, 1/5)", "equivalent_wavevectors": 2, "frequency_cm-1": 23, "speed_km_per_s": 3.3, "lifetime_ps": 24, "percent_of_heat": 2.1}, {"branch": 2, "at": "q = (0, 1/5, 1/5)", "equivalent_wavevectors": 4, "frequency_cm-1": 30, "speed_km_per_s": 3.2, "lifetime_ps": 14, "percent_of_heat": 2.1}, {"branch": 3, "at": "q = (1/7, 1/5, 0)", "equivalent_wavevectors": 4, "frequency_cm-1": 62, "speed_km_per_s": 4.6, "lifetime_ps": 5.3, "percent_of_heat": 1.8}, {"branch": 3, "at": "q = (0, 1/5, 0)", "equivalent_wavevectors": 2, "frequency_cm-1": 35, "speed_km_per_s": 4.8, "lifetime_ps": 9.5, "percent_of_heat": 1.6}], "heat_capacity_weighted_anharmonic_linewidth_percent_of_frequency": 2.9, "cubic_forces_at_classical_thermal_displacements_percent_of_harmonic": 21, "four_phonon_percent_of_heat_carrying_phonons_scattering": 6, "tunnelling_percent_of_conductivity": 17}, "ground_state": {"method": "r²SCAN", "program": "dft", "energy_above_hull_meV_per_atom": 189, "magnetic_order": "antiferromagnetic"}, "notes_on_the_results": {"notes": ["The conductivity would be 6% higher without four-phonon scattering, and unchanged in the relaxation-time approximation.", "Our own correction for the longest sound waves, which phono3py's mesh samples poorly, gives 12% of the conductivity.", "The grains' walls are taken to scatter every phonon. The conductivity in grains includes 0.47 W/(m K) of tunnelling, which was calculated again with the walls' scattering added to the modes' widths. The values by axis within one grain include tunnelling.", "Tunnelling isn't calculated again for the mean values without four-phonon scattering and with one isotope of each element, but is held at 0.47 W/(m K).", "By the fitted force constants, the lowest optical mode at Γ is 76 cm⁻¹, with 81% of its kinetic energy on Pa and 10% on O; and the lowest mode of the waves that double the cell, at the zone-boundary point q = (1, 0, 0) ≡ (0, 1, 0), is 41 cm⁻¹, moving the atoms mostly along c, with 79% of its kinetic energy on Pa and 14% on Mn. A mode can be low because its atoms are heavy, so these shares needn't show which atom is held most loosely.", "A separate calculation of its harmonic spectrum, by frozen waves, found no imaginary mode at its own wavevectors.", "The remaining notes are on the crystal's structure and ground state.", "The crystal's relaxation began in space group P-31c with 18 atoms in the primitive cell, and didn't keep that symmetry.", "Against the structure on which the magnetic orders were first compared, the lowest one's relaxation strains the crystal by up to 3.2% and shifts atoms by up to 0.19 Å.", "The ground state's band edges weren't searched for again with spin–orbit coupling, so its gap with that may be too wide.", "Without a U, the gap in r²SCAN of a compound with moments on an open d shell can be several times too narrow."]}, "run_times": {"this_property": ["Drawing of randomly displaced supercells: 3 s on 4 vCPUs (AMD EPYC).", "r²SCAN single point, 44 runs (spin-polarised): from 32 s (144 atoms, 4 k-points) to 14 min (180 atoms, 9 k-points) on 16 vCPUs, summing to 95 min.", "PBEsol+U single point, 2 runs (36 atoms, 24 k-points, spin-polarised): 54 to 61 s each on 4 vCPUs (Intel Xeon).", "PBEsol+U single point, 2 runs (36 atoms, spin-polarised): 27 s (96 k-points) and 39 s (90 k-points) on 16 vCPUs.", "PBEsol+U search for the lowest filling of the orbitals (36 atoms, 12 k-points, spin-polarised, light settings): 47 s on 4 vCPUs (Intel Xeon).", "PBEsol+U relaxation (36 atoms, 54 k-points, spin-polarised, 7 steps): 2.5 min on 16 vCPUs (Intel Xeon).", "PBEsol+U single point with band energies, 3 runs (36 atoms, 90 k-points, spin-polarised): from 26 s (bands at 21 k-points) to 49 s (bands at 121 k-points) on 16 vCPUs, summing to 2.0 min.", "PBEsol+U DFPT permittivity and Born charges with their ground state (36 atoms, 90 k-points, 360-point k-mesh for the field's response in a reduced basis, spin-polarised): 17 min on 32 vCPUs (Intel Xeon).", "phono3py and FourPhonon, phonon Boltzmann transport with three-phonon scattering and randomly sampled four-phonon processes, after a fit of force constants to given forces (18 atoms, 350 three-phonon q-points): 3.6 min on 16 vCPUs (AMD EPYC).", "Together these used 37 vCPU-hours."]}}